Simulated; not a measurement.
{"material": "Al0.67Sc0.33N with Mg on 2.08% of the cation sites and Si on 2.08% of the cation sites, stress-free", "series": ["Al0.67Sc0.33N with 1 Mg on cation sites and 1 X on cation sites, in a cell of 48 formula units, stress-free: the element X changes", "Al0.67Sc0.33N with 1 X on cation sites and 1 Si on cation sites, in a cell of 48 formula units, stress-free: the element X changes", "Al0.67Sc0.33N with n Mg on cation sites and n Si on cation sites, in a cell of 48 formula units, stress-free: the number n changes"], "method": "Plane-wave PAW DFT in our DFT code, with static nuclei, in a neutral periodic cell of 48 formula units, Al30Sc16SiMgN48. Structures were searched with the learned potential PET-MAD, which also proposed the steps, and relaxed on r²SCAN+rVV10's forces at the k-point (¼, ¼, ¼). Values in r²SCAN, PBEsol and LDA are each relaxed again in that functional, on its own lattice, and HSE06's are single points on the r²SCAN+rVV10 structures. Energies, gaps and charges are taken on four k-points that include Γ, after a search for lower electronic states, which also tries spin in the main method, and in the others if the gap is narrow. A gap is between the last filled and the first empty level there, a defect's included. The smooth cutoff is centred at 570 eV, or 510 eV in HSE06. The cell's size and c/a are free, and it keeps its hexagonal shape. The cations are in one fixed quasi-random arrangement. Coordinations are Hoppe's effective ones, with their weighted bond lengths. The dopants' and vacancies' sites aren't searched again in the reversed state, so it can differ in energy. Uniform reversal is a climbing elastic band on which the columns of atoms along c are held in step. The atoms are otherwise free. A barrier is its top over the starting state. That top wasn't tested for a second unstable direction, so a lower way may lie beside it. The polarisation is half the charge that a reversal moves along c, by Berry phases. Those phases, and the images' and the reversed state's energies, are at (¼, ¼, ¼). The steepest slope is the field along c at which the band's own path would run downhill throughout. Nothing is relaxed in a field, so it only estimates the intrinsic coercive field. Real films switch by nuclei and moving walls, at lower fields. The free path holds no atoms, and its barrier depends on the cell's size. It was searched with PET-MAD, on which its way between the saddles rests. The other methods have only the saddle that is highest in the main one.", "known_errors": ["The checks against measurements give mean differences, for r²SCAN+rVV10 unless another method is named. Our marks were set beforehand. A value's is in brackets, and changes between compositions or stresses have to be within 50% of their size, with 80% going the right way.", "The polarisation, against the remanent one of AlScN, AlBN, AlYN, AlGdN, GaScN and ZnMgO films: 7% off on 15 values (mark 10%); the changes are 37% off; 6 of 6 go the right way. This met our marks.", "The steepest slope of a uniform reversal's energy against its polarisation, in stress-free cells, against alloy films' coercive fields: 4.0 times as large on 9 values (mark 50%). This missed our marks. In clamped AlScN it's 6 times. Films switch by nuclei and moving walls.", "That slope's relative changes, against those of coercive fields: the changes are 39% off; 12 of 14 go the right way. This met our marks.", "Barriers have no measured values. Other dopants weren't checked, nor the effects of vacancies.", "VASP's r²SCAN+rVV10 differs by 1% on 6 barriers (of 228 meV per formula unit on average).", "In undoped crystals, on 24 barriers (of 409 meV per formula unit on average), the differences from the RPA are 3% for r²SCAN+rVV10, 4% for r²SCAN, 8% for PBEsol, 4% for LDA and 2% for HSE06.", "The free path is searched twice, the second time harder, and the lower sound one is kept. ", "Our DFT code warns that the Berry phases' mesh is coarse, but 2×2×4 k-points changed 7 polarisations by 0.2% at most.", "Another quasi-random arrangement of the dopants changed 12 uniform barriers by 4% on average, and 19 meV per formula unit at most."], "starting_state": {"r²SCAN+rVV10": {"a_A": 3.262, "c_A": 5.001, "c_over_a": 1.533, "mean_u": 0.3945, "least_and_most_buckling_of_a_column_A": [0.34, 0.62], "volume_per_cation_site_A3": 23.04, "by_element": {"Al": {"coordination": 4.0, "bond_A": 1.906, "bader_charge_e": 2.49}, "Sc": {"coordination": 4.0, "bond_A": 2.072, "bader_charge_e": 1.88}, "Mg": {"coordination": 4.0, "bond_A": 2.058, "bader_charge_e": 1.69}, "Si": {"coordination": 4.0, "bond_A": 1.792, "bader_charge_e": 3.12}, "N": {"coordination": 3.8, "bond_A": 1.943, "bader_charge_e": -2.29}}}, "gap_eV": {"r²SCAN+rVV10": 3.77, "HSE06": 4.64}}, "uniform_reversal": {"by the layered hexagonal structure": {"motion": "Each buckled layer flattens, and buckles the other way.", "barrier_meV_per_formula_unit": {"r²SCAN+rVV10": 83.8, "r²SCAN": 93.0, "PBEsol": 55.5, "LDA": 48.7, "HSE06": 82.6}, "polarisation_uC_per_cm2": {"r²SCAN+rVV10": 111.0, "r²SCAN": 111.8, "PBEsol": 109.1, "LDA": 109.3}, "steepest_slope_as_a_field_there_and_back_MV_per_cm": {"r²SCAN+rVV10": [12.4, 12.0], "r²SCAN": [13.6, 13.1], "PBEsol": [8.9, 8.6], "LDA": [8.3, 7.8]}, "reversed_state's_energy_meV_per_formula_unit": {"r²SCAN+rVV10": 6.1, "r²SCAN": 6.0, "PBEsol": 5.9, "LDA": 6.1}, "r²SCAN+rVV10": {"anions'_mean_travel_against_the_cations_A": 1.055, "effective_charge_of_an_anion_over_that_travel_e": -3.02, "images": {"charge_switched_uC_per_cm2": [0.0, 7.6, 17.4, 30.7, 49.5, 74.5, 115.9, 149.3, 173.7, 191.8, 204.7, 214.4, 221.9], "energy_meV_per_formula_unit": [0.0, 6.1, 22.2, 45.6, 69.8, 80.4, 74.9, 83.3, 72.3, 49.2, 27.3, 12.0, 6.1], "largest_force_left_eV_per_A": 0.05}}, "top": {"r²SCAN+rVV10": {"a_A": 3.401, "c_A": 4.401, "c_over_a": 1.294, "mean_u": 0.5333, "least_and_most_buckling_of_a_column_A": [-0.17, -0.1], "volume_per_cation_site_A3": 22.04, "by_element": {"Al": {"coordination": 4.1, "bond_A": 1.946, "bader_charge_e": 2.51}, "Sc": {"coordination": 4.7, "bond_A": 2.104, "bader_charge_e": 1.88}, "Mg": {"coordination": 4.3, "bond_A": 2.085, "bader_charge_e": 1.7}, "Si": {"coordination": 3.9, "bond_A": 1.812, "bader_charge_e": 3.11}, "N": {"coordination": 4.1, "bond_A": 1.986, "bader_charge_e": -2.29}}}, "gap_eV": {"r²SCAN+rVV10": 2.16, "HSE06": 2.99}}}}, "lowest_free_path_found": {"search": "PET-MAD relaxed 10 paths, towards 1 reversed state. The one that was kept, by its r²SCAN+rVV10 top, began as the route by the layered hexagonal structure, taken by single columns. It has 19 high summits in PET-MAD, of which r²SCAN+rVV10 refined 1.", "barrier_meV_per_formula_unit": {"r²SCAN+rVV10": 60.6, "r²SCAN": 59.8, "PBEsol": 56.3, "HSE06": 58.9}, "r²SCAN+rVV10": {"barrier_eV_per_cell": 2.91, "barrier_over_the_lowest_uniform_one": 0.72, "columns_at_the_top": {"under a fifth of the way": 14, "on their way": 2, "over four fifths of the way": 8}}, "top": {"r²SCAN+rVV10": {"a_A": 3.297, "c_A": 4.91, "c_over_a": 1.489, "mean_u": 0.4709, "least_and_most_buckling_of_a_column_A": [-0.56, 0.58], "volume_per_cation_site_A3": 23.11, "by_element": {"Al": {"coordination": 3.9, "bond_A": 1.9, "bader_charge_e": 2.5}, "Sc": {"coordination": 4.1, "bond_A": 2.088, "bader_charge_e": 1.89}, "Mg": {"coordination": 4.0, "bond_A": 2.029, "bader_charge_e": 1.69}, "Si": {"coordination": 4.0, "bond_A": 1.79, "bader_charge_e": 3.12}, "N": {"coordination": 3.7, "bond_A": 1.94, "bader_charge_e": -2.29}}}, "gap_eV": {"r²SCAN+rVV10": 3.02, "HSE06": 3.85}}}, "changes": {"from": "AlN with Sc on 33.3% of the cation sites, stress-free", "the barrier to uniform reversal by the layered hexagonal structure, in meV per formula unit": {"r²SCAN+rVV10": 2.0, "r²SCAN": 1.8, "PBEsol": 2.8, "LDA": 2.7, "HSE06": 2.3, "methods_agree_on_the_sign": "too close to tell"}, "the barrier on the lowest free path found, in meV per formula unit": {"r²SCAN+rVV10": 0.6, "r²SCAN": 1.7, "PBEsol": -0.6, "HSE06": 2.0, "methods_agree_on_the_sign": "too close to tell among these, but there is no value in LDA"}, "the polarisation that reverses by the layered hexagonal structure, in μC/cm²": {"r²SCAN+rVV10": 0.5, "r²SCAN": 0.5, "PBEsol": 0.7, "LDA": 0.7, "methods_agree_on_the_sign": "yes"}}, "r²SCAN+rVV10_structure_at_the_top_by_the_layered_hexagonal_structure": {"cell_A": [[10.202, 0.0, 0.0], [0.0, 11.78, 0.0], [0.0, 0.0, 8.802]], "fractional_positions": {"Al": "0.9973 0.0109 0.9604; 0.1614 0.2494 0.9602; 0.9981 0.1621 0.2137; 0.9948 0.0074 0.4678; 0.1586 0.2457 0.4682; 0.9949 0.1704 0.7152; 0.1553 0.4118 0.7080; 0.1601 0.9259 0.2149; 0.9942 0.4993 0.4575; 0.9906 0.6680 0.7126; 0.1580 0.9226 0.7125; 0.3292 0.1655 0.2136; 0.5011 0.4142 0.2136; 0.5045 0.2488 0.4595; 0.3334 0.4965 0.9593; 0.5065 0.7427 0.9550; 0.5050 0.9170 0.2157; 0.5086 0.7523 0.4737; 0.5100 0.9146 0.7136; 0.8334 0.2509 0.9631; 0.6714 0.1625 0.2228; 0.6709 0.9988 0.4628; 0.8335 0.2437 0.4673; 0.6707 0.1655 0.7077; 0.6688 0.4995 0.9671; 0.8383 0.9234 0.2222; 0.6674 0.4984 0.4644; 0.8333 0.7536 0.4609; 0.6783 0.6679 0.7073; 0.8360 0.9208 0.7064", "Sc": "0.1675 0.4076 0.2208; 0.9955 0.4941 0.9696; 0.1615 0.7565 0.9673; 0.1568 0.7555 0.4644; 0.3337 0.9952 0.9678; 0.5055 0.2502 0.9787; 0.3374 0.9995 0.4664; 0.3316 0.1693 0.7184; 0.5100 0.4148 0.7220; 0.3389 0.6694 0.2170; 0.3348 0.4936 0.4728; 0.3336 0.6705 0.7176; 0.6724 0.0003 0.9692; 0.8271 0.4069 0.2280; 0.8310 0.7565 0.9686; 0.6663 0.6677 0.2240", "Mg": "0.9968 0.6700 0.2132", "Si": "0.8353 0.4158 0.7017", "N": "0.9989 0.0051 0.2362; 0.1618 0.2321 0.2373; 0.9950 0.1677 0.4897; 0.1500 0.4091 0.4840; 0.9951 0.0074 0.7296; 0.1515 0.2528 0.7298; 0.9962 0.1734 0.9765; 0.1755 0.4093 0.9774; 0.9960 0.4982 0.2352; 0.1675 0.7659 0.2285; 0.9845 0.6582 0.4929; 0.1529 0.9302 0.4850; 0.9860 0.4898 0.7243; 0.1521 0.7589 0.7270; 0.9961 0.6638 0.9682; 0.1515 0.9309 0.9815; 0.3374 0.0006 0.2285; 0.5019 0.2469 0.2333; 0.3340 0.1796 0.4781; 0.5148 0.4085 0.4837; 0.3359 0.9880 0.7282; 0.5142 0.2424 0.7335; 0.3219 0.1719 0.9852; 0.5027 0.4269 0.9809; 0.3436 0.4912 0.2328; 0.5035 0.7626 0.2426; 0.3427 0.6723 0.4817; 0.5165 0.9130 0.4870; 0.3202 0.4906 0.7302; 0.5183 0.7515 0.7257; 0.3438 0.6608 0.9745; 0.5054 0.9000 0.9815; 0.6668 0.0010 0.2375; 0.8357 0.2332 0.2417; 0.6677 0.1643 0.4796; 0.8309 0.4117 0.4871; 0.6730 0.0031 0.7253; 0.8306 0.2612 0.7248; 0.6816 0.1710 0.9894; 0.8189 0.4078 0.9784; 0.6556 0.4925 0.2397; 0.8322 0.7655 0.2384; 0.6705 0.6629 0.4852; 0.8356 0.9208 0.4801; 0.6941 0.5012 0.7282; 0.8321 0.7579 0.7232; 0.6604 0.6575 0.9773; 0.8478 0.9280 0.9874"}}, "notes_on_the_results": {"doubts": ["In LDA no saddle was found near the free path's top, so it has no value there."]}, "run_times": ["one route's r²SCAN+rVV10 relaxations and elastic bands in our DFT code, with starts and steps from PET-MAD (96 atoms): 568 s on 8 vCPUs (AMD EPYC 9755).", "a search for paths with PET-MAD, and its r²SCAN+rVV10 saddles in our DFT code, 2 runs (96 atoms): 2,569 to 4,767 s each on 16 vCPUs (AMD EPYC 9755, Intel Xeon 6975P-C).", "r²SCAN+rVV10 single points in our DFT code, with a search for lower electronic states and Bader charges (96 atoms): 969 s on 8 vCPUs (AMD EPYC 9755).", "the phases, bands and saddle relaxed again in r²SCAN, in our DFT code, with steps from PET-MAD (96 atoms): 501 s on 8 vCPUs (AMD EPYC 9755).", "r²SCAN single points in our DFT code, with a search for lower electronic states (96 atoms): 410 s on 8 vCPUs (AMD EPYC 9755).", "the phases, bands and saddle relaxed again in PBEsol, in our DFT code, with steps from PET-MAD (96 atoms): 428 s on 8 vCPUs (AMD EPYC 9755).", "PBEsol single points in our DFT code, with a search for lower electronic states (96 atoms): 110 s on 8 vCPUs (AMD EPYC 9755).", "the phases, bands and saddle relaxed again in LDA, in our DFT code, with steps from PET-MAD (96 atoms): 457 s on 8 vCPUs (AMD EPYC 9755).", "LDA single points in our DFT code, with a search for lower electronic states (96 atoms): 63 s on 8 vCPUs (AMD EPYC 9755).", "HSE06 single points in our DFT code, with a search for lower electronic states (96 atoms): 37 s on one H100.", "r²SCAN+rVV10 single points in our DFT code, with a search for lower electronic states and Berry phases (96 atoms): 562 s on 8 vCPUs (AMD EPYC 9755).", "r²SCAN single points in our DFT code, with a search for lower electronic states and Berry phases (96 atoms): 449 s on 8 vCPUs (AMD EPYC 9755).", "PBEsol single points in our DFT code, with a search for lower electronic states and Berry phases (96 atoms): 158 s on 8 vCPUs (AMD EPYC 9755).", "LDA single points in our DFT code, with a search for lower electronic states and Berry phases (96 atoms): 87 s on 8 vCPUs (AMD EPYC 9755)."]}